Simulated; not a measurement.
{"formula": "TlOsF6", "space_group": "R-3m", "property": "electric field gradients and quadrupole couplings", "method": {"name": "r²SCAN", "program": "dft", "known_error": "These runs use the DFT code's usual PAW data, as the ground state did."}, "notes": ["The gradients are for atoms at rest. Vzz is the tensor's principal value of largest size. A coupling is the size of eQVzz/h, for the isotope's tabulated quadrupole moment Q (Stone, IAEA, INDC(NDS)-0833, 2021).", "Spin–orbit coupling is left out, which can move the gradients at and beside Tl and Os. In our tests it moved some heavy elements' by next to nothing, and Bi's in Bi₂Se₃ by over half.", "We haven't compared a gradient at Tl and Os with measurement, so the known error doesn't cover it.", "The gradients are those of the magnetic state, whose order, uneven filling of the orbitals or slight distortion can give a site a gradient or an asymmetry that the structure's symmetry forbids. Where it makes a site's atoms differ, the largest is given. An NQR line leaves out the hyperfine field of that order, which would split it.", "The gradient at Os depends on how its open d shell is filled, which spin–orbit coupling, left out here, can change. In our tests on four salts of Fe with nearly degenerate d orbitals, the splittings were mostly 1.6 to 3 times too large.", "The remaining notes are on the crystal's structure and ground state.", "With spin–orbit coupling a gap in r²SCAN is usually too narrow, so it needn't be nearer the real one than the gap without.", "The magnetic orders were compared without spin–orbit coupling, which is strong on Os, and can change which is lowest.", "r²SCAN can choose the wrong magnetic order, or give one to a crystal that really has none."], "caution": "The crystal's structure or ground state is in some doubt; see the notes after the results.", "structure": {"cell": {"a": 5.524, "c": 15.351}, "sites": [["Tl", "3a", 0, 0, 0], ["Os", "3b", 0, 0, 0.5], ["F", "18h", 0.1601, 0.8399, 0.4281]], "relaxed_in": "r²SCAN", "starting_structure": "a calculated one from the Alexandria database"}, "values": {"sites": {"Tl": {"Vzz_1e21_V_per_m2": 4.45, "asymmetry": 0.0}, "Os": {"Vzz_1e21_V_per_m2": -2.28, "asymmetry": 0.01, "Vzz_axis": "along c", "isotope": "189Os", "quadrupole_coupling_size_MHz": 47.4, "highest_NQR_line_MHz": 23.7}, "F": {"Vzz_1e21_V_per_m2": 12.9, "asymmetry": 0.14}}}, "ground_state": {"method": "r²SCAN", "program": "dft", "energy_above_hull_meV_per_atom": 30, "magnetic_order": "antiferromagnetic"}, "notes_on_the_results": {"notes": ["By Löwdin's projections in the DFT code, Os's d orbitals hold 5.37 electrons, and dxy + dx²−y² − (dxz + dyz)/2 − dz² is +0.01, with z along the axis of Vzz. These counts move charge from anions to cations, so they compare only between sites with like neighbours, and to about 0.03 electron. A positive imbalance makes Vzz more positive, but uneven p orbitals, which aren't counted, often outweigh it.", "The remaining notes are on the crystal's structure and ground state.", "The crystal lies 30 meV per atom above another structure of this formula, one from our own calculations in space group R-3.", "Without a U, the gap in r²SCAN of a compound with moments on an open d shell can be several times too narrow."]}, "run_times": {"this_property": ["r²SCAN single point with electric field gradients (16 atoms, 200 k-points, spin-polarised): 56 s on 4 vCPUs (Intel Xeon).", "r²SCAN single point (16 atoms, 200 k-points, spin-polarised): 47 s on 16 vCPUs (Intel Xeon).", "Together these used 16 vCPU-minutes."]}}